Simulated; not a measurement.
{"step": "RuF5* + AlCl2* → RuF4* + AlCl2F*", "face": "RuAl(100)", "about": "Part of a network of reactions for the thermal atomic layer deposition of RuAl on itself. The slab was cut from the crystal at rev-vdW-DF2's lattice (a = 2.993 Å), and is 8.8 Å thick, with its lowest 57% of atoms held and Al outermost. In rev-vdW-DF2 it had the lowest surface energy of 8 endings of 5 low-index faces that aren't polar, each in its smallest cell, at chemical potentials midway between those of the film's equilibria with its two neighbouring solids. In rev-vdW-DF2's tests of this slab with Cl, CO and an adatom, a finer k-mesh than the energies' moved an energy of adsorption by up to 0.02 eV (0.9%), a wider cell (where the site was the same) by 0.02 eV (0.9%), and more held layers by 0.02 eV (1.2%), where the percentages are of those energies' mean size.", "method": "Plane-wave PAW DFT in our DFT code. rev-vdW-DF2 made the structures and vibrations, from starts that learned potentials proposed, and r²SCAN+rVV10, optB88-vdW and RPBE are single points on those structures. optB88-vdW is close kin to rev-vdW-DF2, so their agreement shows little, and RPBE has no dispersion, so it binds large fragments too weakly. A star marks what is adsorbed. Each fragment is alone in its cell on a clean face, where a film that grows is crowded and rough. Energies are electronic, with no zero-point energy unless they say so. The slab is Al48Ru36, with its lowest 48 atoms held, in a cell of 1.07 nm² by 25 Å, with a dipole correction. Its k-mesh is 2×2 shifted for structures and 3×3 for energies, which are extrapolated from a Gaussian smearing of 0.2 eV. Each energy had a search for lower electronic states. rev-vdW-DF2's also tested for a magnet, and the other methods have spin only where it found one. Wavenumbers are with the slab held still, so by the reduced mass the stretch of a bond to one of its atoms is too low, by up to about half where that atom is much the lighter. Reactants and products are each at their lowest found, and apart, from runs that aren't among those timed here. For a metal complex that any cycle doses, a whole silane, H2, O2, O3 and N2O, that is only among the forms in which it lands from the gas. Atoms count as bonded within 1.22 times the sum of their covalent radii plus 0.1 Å, and hollows of different stacking aren't told apart.", "search": "The learned potential PET-MAD began 18 scans and 40 guesses with the bonds half made, and refined the lowest, which it also tried at 24 other places. Another learned potential climbed from 32 copies of the lowest tops. DFT tried 2 of the lowest paths, and a lower one may exist. Moves between sites and conformers are taken to be faster than the step. One calculator jumped between all these structures, which is the likely cause of any warning on its trajectory's energy.", "known_errors": ["Against 15 barriers of small molecules on Ru, Rh, Ir and NiAl, derived from measurements (three are those of functionals that match molecular beams, one of them RPBE), the mean absolute error was 0.41 eV (46% of the mean size) in rev-vdW-DF2, 0.50 (55%) in r²SCAN+rVV10, 0.35 (39%) in optB88-vdW and 0.16 (18%) in RPBE. On average rev-vdW-DF2 put the 7 from the gas 0.56 eV (77%) too low, the 5 splittings on the surface 0.29 eV (31%) too low and the 3 recombinations 0.28 eV (22%) too high. In rev-vdW-DF2, 29 differences between them of over 0.2 eV (0.87 on average) were 58% off, and 86% had the right sign. So rev-vdW-DF2 missed our pass mark (0.2 eV and 25%, with differences under 50% off and 85% right in sign). RPBE met it. Trends between faces are barely tested. No measured case had a halogen, a precursor or a large ligand, or was on Mo or a silicide.", "In all 26 whole reactions that were checked against tabulated enthalpies (of metal halides, carbonyls and RuO₄), all four methods put the way from the gaseous precursor to the film too far uphill, by a mean 1.6 to 1.9 eV a molecule (47% to 57% of the mean size). Their spread doesn't show this error, and how it's shared among the steps is unknown.", "A random 162 steps were searched again on PET-MAD alone, about three times as hard and from another seed. In rev-vdW-DF2 its top was over 0.1 eV lower (about 14% of a typical barrier) in 24, and that much higher in 11. Only 10 of the lower ones were converged saddles that lead to the products, and those were at most 0.5 eV lower.", "As a test of the program alone, VASP made r²SCAN+rVV10 single points on the same structures for 1099 steps of smaller fragments without spin. Its barriers differed from our DFT code's by a mean 0.004 eV (0.6% of their mean size), and by at most 0.03."], "outcome": "The top is a saddle that was converged on DFT's forces, with a negative curvature along its mode. DFT relaxations from its two sides gave the structures before and after it. Those could stop at 0.05 eV/Å, so either may be a shelf and no true minimum.", "top_above_the_reactants_eV": {"rev-vdW-DF2": 0.63, "r²SCAN+rVV10": 0.73, "optB88-vdW": 0.61, "RPBE": 0.72, "range": "0.12 eV, 18% of their mean size (0.12 eV without RPBE)"}, "reaction_energy_eV": {"rev-vdW-DF2": -2.65, "r²SCAN+rVV10": -2.85, "optB88-vdW": -2.68, "RPBE": -2.48, "range": "0.37 eV, 14% of their mean size (0.20 eV without RPBE)", "signs": "agree"}, "rates": {"about": "By transition-state theory, at kT/h over the highest in free energy of the top and the two sides, with no tunnelling, diffusion or count of equivalent paths. Where two fragments meet, a constant is per site, and is to be multiplied by both coverages. The adsorbate's atoms vibrate harmonically on a rigid slab, with imaginary modes and those under 50 cm⁻¹ raised to that, which understates the entropy of what is loosely bound.", "°C": [200, 300, 400], "forward": {"rev-vdW-DF2_zero_point_change_to_the_top_eV": -0.03, "rev-vdW-DF2_prefactor_over_the_top_at_300_°C_per_s": "8.2e+12", "log10_rate_constant_per_s": {"rev-vdW-DF2": [6.5, 7.6, 8.5], "r²SCAN+rVV10": [5.5, 6.8, 7.8], "optB88-vdW": [6.8, 7.9, 8.7], "RPBE": [5.6, 6.9, 7.8], "range": [1.3, 1.1, 0.9], "range_without_RPBE": [1.3, 1.1, 0.9]}}, "backward": {"rev-vdW-DF2_zero_point_change_to_the_top_eV": -0.04, "rev-vdW-DF2_prefactor_over_the_top_at_300_°C_per_s": "3.5e+13", "log10_rate_constant_per_s": {"rev-vdW-DF2": [-21.1, -15.0, -10.7], "r²SCAN+rVV10": [-24.2, -17.5, -12.9], "optB88-vdW": [-21.1, -15.0, -10.7], "RPBE": [-20.1, -14.2, -10.0], "range": [4.1, 3.3, 2.9], "range_without_RPBE": [3.1, 2.5, 2.2]}}}, "in_rev-vdW-DF2": {"apart": {"RuF5*": "Ru to 4 Al and 1 Ru; F to 1 Al (×4)", "AlCl2*": "Al to 4 Al and 1 Ru; Cl to 1 Al", "AlCl2F*": "Al to 4 Al and 1 Ru; Cl to 1 Al (×2); F to 1 Al", "RuF4*": "Ru to 4 Al and 1 Ru; F to 1 Al (×4)"}, "along_the_path": {"before": {"eV_against_the_top_on_the_structures_mesh": -0.55, "parting_Ru1–F2_Å": 2.11, "forming_F2–Al7_Å": 4.78, "bonded": "Ru to 4 Al and 1 Ru; F to 1 Al (×4); Al to 4 Al and 1 Ru; Cl to 1 Al (×2)"}, "top": {"eV_against_the_top_on_the_structures_mesh": 0.0, "parting_Ru1–F2_Å": 2.72, "forming_F2–Al7_Å": 3.85, "bonded": "Ru to 4 Al and 1 Ru; F to 2 Al; F to 1 Al (×3); Al to 4 Al and 1 Ru; Cl to 1 Al (×2)"}, "after": {"eV_against_the_top_on_the_structures_mesh": -3.11, "parting_Ru1–F2_Å": 4.82, "forming_F2–Al7_Å": 1.81, "bonded": "Ru to 4 Al and 1 Ru; F to 1 Al (×5); Al to 4 Al and 1 Ru; Cl to 1 Al (×2)"}}, "at_the_top": {"bonds_to_the_slab_Å": {"Ru1–Al(s)": [2.56, 2.68, 2.79, 2.92], "Ru1–Ru(s)": [3.13], "F2–Al(s)": [1.8, 2.4], "F3–Al(s)": [1.77], "F4–Al(s)": [1.79], "F5–Al(s)": [1.78], "Al7–Ru(s)": [2.39], "Al7–Al(s)": [2.77, 2.77, 2.81, 2.84], "Cl8–Al(s)": [2.66], "Cl9–Al(s)": [2.65]}, "own_bonds_Å": {"Ru1–F3": 2.12, "Ru1–F4": 2.11, "Ru1–F5": 2.13, "Ru1–F6": 1.92, "Al7–Cl8": 2.17, "Al7–Cl9": 2.18}, "bader_charge_e": -2.97, "bader_charges_e": {"Ru1": 0.62, "F2": -0.9, "F3": -0.81, "F4": -0.81, "F5": -0.82, "F6": -0.58, "Al7": 1.96, "Cl8": -0.81, "Cl9": -0.83}, "work_function_eV": {"clean": 3.36, "with_it": 5.41}, "d_band_centre_of_the_bonded_atoms_when_clean_eV": -1.24, "largest_move_of_a_slab_atom_Å": 0.51, "wavenumbers_cm-1": "195i 60 63 66 68 70 106 115 121 131 152 152 159 165 169 194 223 308 345 354 422 442 453 456 462 499 572", "structure_Å": "Ru1 0.00 0.00 1.89; F2 1.07 -2.49 1.67; F3 -0.57 2.04 1.87; F4 2.02 0.60 1.93; F5 -2.10 -0.38 1.94; F6 0.11 -0.31 3.77; Al7 4.87 -3.12 1.64; Cl8 4.54 -1.28 2.74; Cl9 5.23 -4.97 2.75; Ru(s) -0.12 0.20 -1.24; Al(s) -0.56 2.26 0.11; Al(s) 1.94 0.62 0.15; Al(s) -2.18 -0.23 0.17; Al(s) 0.34 -1.86 0.15; Al(s) 2.54 -3.51 0.07; Ru(s) 4.84 -3.13 -0.75; Al(s) 4.42 -0.86 0.12; Al(s) 7.12 -2.67 0.01; Al(s) 5.31 -5.40 0.14"}}, "run_times": ["a search for a fragment's poses with the learned potential PET-MAD (90 atoms): 1,112 s on 16 vCPUs (Intel Xeon).", "a search for a step's saddles with the learned potential PET-MAD (93 atoms): 1,732 s on 16 vCPUs (AMD EPYC).", "rev-vdW-DF2 search for a saddle and its ends in our DFT code, with the learned potential PET-MAD choosing the steps (93 atoms): 782 s on 16 vCPUs (AMD EPYC).", "rev-vdW-DF2 relaxation of a slab in our DFT code (84 atoms): 28 s on 16 vCPUs (AMD EPYC).", "rev-vdW-DF2 single point on a slab in our DFT code, with a search for lower electronic states, 3 runs (84 to 93 atoms): 19 to 662 s each on 16 vCPUs (AMD EPYC, Intel Xeon).", "r²SCAN+rVV10 single point on a slab in our DFT code, with a search for lower electronic states, 2 runs (84 to 93 atoms): 89 to 175 s each on 16 vCPUs (AMD EPYC).", "optB88-vdW single point on a slab in our DFT code, with a search for lower electronic states, 2 runs (84 to 93 atoms): 40 to 42 s each on 16 vCPUs (AMD EPYC).", "RPBE single point on a slab in our DFT code, with a search for lower electronic states, 2 runs (84 to 93 atoms): 21 to 51 s each on 16 vCPUs (AMD EPYC, Intel Xeon).", "searches for saddles and their ends with a learned potential, and not DFT (93 atoms): 27 s on one shared H100.", "rev-vdW-DF2 force constants of an adsorbate by finite differences in our DFT code, 2 runs (93 atoms): 272 to 368 s each on 16 vCPUs (AMD EPYC)."]}